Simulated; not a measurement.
{"formula": "Al2GeO4F2", "space_group": "Pnma", "property": "point defect", "of": {"defect": "F on O's site", "site": ["O", "4c", 0.0345, 0.25, 0.2786]}, "method": {"name": "DD-RSH-CAM supercell at one k-point, with the atoms held where r²SCAN left them after a search in PBEsol, and corrected for its size", "program": "VASP 6.6.1, with our DFT code for the band gap and the permittivities, and pydefect 0.10.1 for the correction"}, "notes": ["Only the nearest neighbours are listed, so longer bonds may be left out.", "In our tests on nine oxides of Zn, Cd or main-group metals, DD-RSH-CAM's gap was always wider than the measured one, by 0.7 eV on average. So this gap may be too wide, and levels may lie nearer one edge or both than is given.", "The remaining notes are on the crystal's structure and ground state.", "The gap in r²SCAN is typically 20 to 30% too narrow, by our tests."], "caution": "Some of these results are doubtful; see the notes after them.", "structure": {"cell": {"a": 8.988, "b": 8.529, "c": 4.758}, "sites": [["Al", "8d", 0.131, 0.082, 0.093], ["Ge", "4c", 0.4399, 0.25, 0.9003], ["O", "4c", 0.0345, 0.25, 0.2786], ["O", "4c", 0.2462, 0.25, 0.9563], ["O", "8d", 0.0088, 0.5838, 0.2063], ["F", "8d", 0.249, 0.5534, 0.8959]], "relaxed_in": "r²SCAN", "starting_structure": "a measured one from the Crystallography Open Database"}, "values": {"host_band_gap_eV": 9.13, "stable_charges": [1, 0, -1], "transition_levels": [{"charges": "+1/0", "above_valence_band_eV": 6.81, "below_conduction_band_eV": 2.31}, {"charges": "0/-1", "above_valence_band_eV": 7.22, "below_conduction_band_eV": 1.91}]}, "ground_state": {"method": "r²SCAN", "program": "our DFT code", "energy_above_hull_meV_per_atom": 0, "magnetic_order": "none"}, "notes_on_the_results": {"notes": ["Charges from +1 to −1 were calculated, in a supercell of 72 atoms whose images lie 9.5 Å apart. There, at one mean-value k-point, away from Γ, VASP relaxed 13 defect structures with PBEsol, and then, with r²SCAN, the best at each charge that the defect held. A relaxation stops, often at its first step in the second functional, once it is predicted to gain under 4 meV more in the first or 8 meV in the second, and that gain is counted. One that runs out of steps may have up to 50 meV left. The size correction (after Kumagai and Oba) uses a static permittivity of 6.6 to 7.0 by axis. Of three sites it is on the one that is lowest at a charge of +1, by 0.13 and 0.17 eV in PBEsol. Its other charges were started only there, and on another site its levels may differ.", "VASP then ran DD-RSH-CAM on three of the defect's structures and on the perfect cell, with the atoms held. Those are the states that were stable in r²SCAN or might become so, and the hybrid hasn't tested any other charge. The valence-band top is the perfect cell's highest level, moved by r²SCAN's step from its k-point to the true top, and the gap of 9.1 eV is DD-RSH-CAM's by our DFT code. DD-RSH-CAM's share of exact exchange falls from 100% at short range to 36% at long range, which is the inverse of the crystal's electronic permittivity, and is half way between at 0.3 Å.", "As the Fermi level rises through the gap, the defect's charge goes from +1 to 0, then −1. (+1/0) lies 6.81 eV above the valence-band top and 2.31 eV below the conduction-band bottom. (0/−1) lies 7.22 eV above the valence-band top and 1.91 eV below the conduction-band bottom.", "Counting from the valence-band top, the study from r²SCAN's energies, in HSE06's gap of 6.5 eV, has (+1/0) at 4.88 eV; (0/−1) at 5.20 eV. That puts (+1/0) 1.59 eV and (0/−1) 1.26 eV below HSE06's conduction-band bottom.", "At a charge of +1, it has 1 Ge at 1.89 Å and 2 Al at 2.08 Å, where O had 1 Ge at 1.75 Å and 2 Al at 1.89 Å. At a charge of 0, with one unpaired electron and 47% of the atoms' spin on one Ge, it has 2 Al at 1.85 Å and 1 Ge at 2.21 Å, where O had 1 Ge at 1.75 Å and 2 Al at 1.89 Å, and lies 0.3 Å off the site. At a charge of −1, it has 2 Al at 1.80 Å, where O had 1 Ge at 1.75 Å and 2 Al at 1.89 Å (of which 1 Ge is now 2.28 Å away), and lies 0.4 Å off the site, and one O atom has moved 0.8 Å away from the defect's site.", "At a charge of −1, DD-RSH-CAM leaves a force of 1.0 eV/Å, net of any in the perfect cell, on an atom, so that state might gain up to some tenths of an eV by relaxing."], "on_the_method": {"known_error": "This sort of defect wasn't checked systematically, but donors' levels deeper than 0.1 eV were 0.4 eV from measured ones on average, and anion vacancies' 0.2 eV."}}, "run_times": {"this_property": ["Our DFT code, r²SCAN DFPT permittivity and Born charges with their ground state (36 atoms, 24 k-points, further k-points of its own for the field's response): 22 s on 16 vCPUs (AMD EPYC).", "Our DFT code, RPA@r²SCAN dielectric matrix at one q-point with its ground state (36 atoms, 2 k-points, 1,521 empty bands, 150 eV screening cutoff): 56 s on 16 vCPUs (AMD EPYC).", "Our DFT code, DD-RSH-CAM single point (36 atoms, 16 k-points): 56 s on 16 vCPUs (AMD EPYC).", "Our DFT code, r²SCAN single point (36 atoms, 24 k-points): 13 s on 4 vCPUs (AMD EPYC).", "Our DFT code, HSE06 single point (36 atoms, 16 k-points): 64 s on 16 vCPUs (AMD EPYC).", "Our DFT code, r²SCAN single point with band energies (36 atoms, 54 k-points, bands at 4 k-points): 11 s on 16 vCPUs (AMD EPYC).", "Our DFT code, r²SCAN DFPT Γ-point phonons, permittivity and Born charges with their ground state (36 atoms, 24 k-points, further k-points of its own for the field's response): 81 s on 16 vCPUs (AMD EPYC).", "pydefect, finite-size charge corrections, 14 runs: 2 to 3 s each on 4 vCPUs (AMD EPYC), summing to 30 s.", "Its runs, timed or not, include those on the perfect crystal, and the semilocal search for the defect's structures."]}}